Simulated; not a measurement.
{"formula": "Ni5Ir", "space_group": "P-62m", "property": "shifts of the vibrations at Γ with pressure", "method": {"name": "harmonic modes at Γ, from force constants by displacements in r²SCAN, in cells with 2% less and more volume, with the shape and atoms relaxed, in the same magnetic order", "program": "The DFT code, with our own scripts for the modes and their slopes", "known_error": "In our only test on a metal, Sb, the slope was nearly twice the measured one, while in 14 insulators without moments, half of 62 measured slopes, all under 10 cm⁻¹ per GPa, were met within 0.4."}, "notes": ["A Grüneisen parameter is −d ln ν/d ln V, and a slope is that times the frequency over the bulk modulus, both at zero pressure and 0 K.", "In our tests, two codes' Grüneisen parameters differed by up to 0.15 for lines above 170 cm⁻¹, and mostly by up to 0.4 for those from 90 to 150, and none under 90 was compared. For a line near 90 cm⁻¹ that pressure softens fast, they were −5.9 and −4.4.", "In our tests on 20 non-magnetic metals in r²SCAN, 1.5 times the k-points along each axis changed the highest line's Grüneisen parameter by 3% or less in 18, and by 10 and 14% in the other two.", "The k-points can move a metal's low modes far: in our tests a denser mesh raised one by half in one metal, and made a large imaginary one real in another.", "The values leave out spin–orbit coupling.", "The remaining notes are on the crystal's structure and ground state.", "The magnetic orders were compared without spin–orbit coupling, which is strong on Ir, and can change which is lowest.", "r²SCAN can give a metal moments that are too large, or that the real one lacks, and can choose the wrong order."], "caution": "Some of these results are doubtful; see the notes after them.", "values": {"highest_mode_slope_cm-1_per_GPa": 3.0, "highest_mode_gruneisen_parameter": 2.65, "least_gruneisen_parameter_of_modes_from_50_cm-1": 1.8, "modes": [{"frequency_cm-1": 128, "symmetry": "E′", "allowed_in": "Raman and infrared", "gruneisen_parameter": 1.8, "slope_cm-1_per_GPa": 1.0, "kinetic_energy_and_motion": "Ni 77%, Ir 23%"}, {"frequency_cm-1": 154, "symmetry": "A2″", "allowed_in": "infrared", "gruneisen_parameter": 2.0, "slope_cm-1_per_GPa": 1.3, "kinetic_energy_and_motion": "Ir 54%, Ni 46%"}, {"frequency_cm-1": 166, "symmetry": "A1″", "allowed_in": "neither Raman nor infrared", "gruneisen_parameter": 2.5, "slope_cm-1_per_GPa": 1.7, "kinetic_energy_and_motion": "Ni 100%"}, {"frequency_cm-1": 191, "symmetry": "E′", "allowed_in": "Raman and infrared", "gruneisen_parameter": 2.6, "slope_cm-1_per_GPa": 2.1, "kinetic_energy_and_motion": "Ni 78%, Ir 22%"}, {"frequency_cm-1": 203, "symmetry": "A2′", "allowed_in": "neither Raman nor infrared", "gruneisen_parameter": 3.43, "slope_cm-1_per_GPa": 2.9, "kinetic_energy_and_motion": "Ni 100%"}, {"frequency_cm-1": 207, "symmetry": "A1′", "allowed_in": "Raman", "gruneisen_parameter": 2.31, "slope_cm-1_per_GPa": 2.0, "kinetic_energy_and_motion": "Ni 100%"}, {"frequency_cm-1": 215, "symmetry": "E″", "allowed_in": "Raman", "gruneisen_parameter": 2.41, "slope_cm-1_per_GPa": 2.2, "kinetic_energy_and_motion": "Ni 100%"}, {"frequency_cm-1": 225, "symmetry": "E′", "allowed_in": "Raman and infrared", "gruneisen_parameter": 2.68, "slope_cm-1_per_GPa": 2.5, "kinetic_energy_and_motion": "Ni 86%"}, {"frequency_cm-1": 257, "symmetry": "E′", "allowed_in": "Raman and infrared", "gruneisen_parameter": 2.55, "slope_cm-1_per_GPa": 2.7, "kinetic_energy_and_motion": "Ni 99%"}, {"frequency_cm-1": 276, "symmetry": "A2″", "allowed_in": "infrared", "gruneisen_parameter": 2.65, "slope_cm-1_per_GPa": 3.0, "kinetic_energy_and_motion": "Ni 93%"}], "bulk_modulus_GPa": 240, "percent_change_of_axes_for_1_percent_of_volume": {"a": 0.33, "c": 0.34}}, "structure": {"cell": {"a": 4.356, "c": 4.116}, "sites": [["Ni", "2c", "1/3", "2/3", 0], ["Ni", "3g", 0.3398, 0, 0.5], ["Ir", "1a", 0, 0, 0]], "relaxed_in": "r²SCAN", "starting_structure": "a calculated one from the Alexandria database"}, "ground_state": {"method": "r²SCAN", "program": "dft", "energy_above_hull_meV_per_atom": 27, "magnetic_order": "ferromagnetic"}, "notes_on_the_results": {"notes": ["If it's really a metal, free electrons largely hide the infrared lines.", "A separate calculation of its harmonic spectrum, by frozen waves, found no imaginary mode at its own wavevectors.", "The remaining notes are on the crystal's structure and ground state.", "Another structure of this formula, one from Alexandria in space group C2/m, lies 13 meV per atom below the crystal."]}, "run_times": {"this_property": ["r²SCAN relaxation in a fixed cell, 5 runs (6 atoms, 12×12×12 k-mesh, spin-polarised): from 15 s (1 step) to 27 s (3 steps) on 16 vCPUs (AMD EPYC), summing to 1.9 min.", "r²SCAN finite-difference Γ-point phonons with their ground state, 3 runs (6 atoms, 12×12×12 k-mesh, spin-polarised): 4.7 to 17 min each on 16 vCPUs, summing to 33 min.", "Together these used 9.4 vCPU-hours."]}}